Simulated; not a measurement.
{"formula": "HoAsO4", "space_group": "I4_1/amd", "property": "orbital make-up of the electronic states", "method": {"name": "r²SCAN, with Löwdin's projections of the states", "program": "our DFT code", "known_error": "In our tests on 61 crystals, our DFT code and VASP agreed within 0.05 eV on a centre and 1 point on a share nine times in ten, but another choice of orbitals often changes a share by 10 to 60% of itself, and typically moves a centre by 0.1 eV, or by 0.3 for an early metal's d and 0.7 for a metal's p."}, "notes": ["Our DFT code projects the states on free atoms' orbitals, made orthogonal by Löwdin's method, and our own script averages over energy, so counts and shares are approximate.", "A shell's centre is the mean energy of the middle 80% of its filled states, over all its element's atoms, and its marks are the means around their 10% and 90% points. Its count includes its share of the bonds, so a formally empty shell has one too.", "What a shell has below the lowest energy that is counted, as in the 2s bands of N, O and F, is left out, so its count can be short.", "Energies are from the valence-band top, and states are counted down to −12 eV, or −17 for As 4s. A shell may have gaps between its marks, so its centre is a mean and needn't be a level. Weight in a distant band can pull a mark far out, and the centre too.", "The shares of the highest filled and the lowest empty state are means over any states that are degenerate with them. Those within 0.3 eV can differ, since a flatter band nearby can outweigh that state.", "The d shell of Ho is wide enough to take in part of the neighbours' states, so its weight in the filled states can be too high.", "The remaining notes are on the crystal's structure and ground state.", "Ho is calculated as trivalent, with its 4f electrons held in the core, so their moment and levels are left out. Its PAW file is pslibrary's, regenerated with an added f projector that was set by agreement with VASP.", "The gap in r²SCAN is usually too narrow, but the 4f levels that are left out, above all Pr's and Tb's, can really lie inside a wide gap, and make the real one narrower still."], "caution": "Some of these results are doubtful; see the notes after them.", "values": {"filled_shells": {"Ho 5d": {"electrons_per_atom": 1.1, "centre_eV": -2.76, "lower_mark_eV": -5.6, "upper_mark_eV": -0.9}, "As 4s": {"electrons_per_atom": 0.5, "centre_eV": -7.89, "lower_mark_eV": -8.3, "upper_mark_eV": -7.2}, "As 4p": {"electrons_per_atom": 1.2, "centre_eV": -4.39, "lower_mark_eV": -5.0, "upper_mark_eV": -3.0}, "O 2p": {"electrons_per_atom": 4.9, "centre_eV": -2.0, "lower_mark_eV": -5.2, "upper_mark_eV": -0.4}}, "shares_within_0.3_eV_of_the_valence_band_top_percent": {"O 2p": 98, "Ho 5d": 1, "the rest": 1}, "shares_within_0.3_eV_of_the_conduction_band_bottom_percent": {"As 4s": 29, "O 2p": 20, "Ho 5d": 5, "the rest": 46}, "shares_of_the_highest_filled_state_percent": {"O 2p": 99, "the rest": 1}, "shares_of_the_lowest_empty_state_percent": {"As 4s": 28, "O 2p": 17, "Ho 5d": 5, "the rest": 50}}, "structure": {"origin_choice": 2, "cell": {"a": 7.027, "c": 6.264}, "sites": [["Ho", "4a", 0, 0.75, 0.125], ["As", "4b", 0, 0.25, 0.375], ["O", "16h", 0, 0.068, 0.1995]], "relaxed_in": "r²SCAN", "starting_structure": "a calculated one from the Materials Project"}, "ground_state": {"method": "r²SCAN", "program": "our DFT code", "energy_above_hull_meV_per_atom": 0, "magnetic_order_without_4f_moments": "none"}, "notes_on_the_results": {"notes": ["The rest of the states lies in shells that aren't named, such as most elements' outer s, or in no orbital, as between the atoms. At the conduction-band bottom it is so large that the named shells are a poor description. Most metals' empty p shells aren't projected on, so their neighbours' counts and shares take in part of that weight.", "The remaining notes are on the crystal's structure and ground state.", "Only estimates put some other structures of this formula higher, so one may still be lower. They rest partly on a stored DFT result in our DFT code's r²SCAN+rVV10, shifted by a fit to the scale of our DFT code's r²SCAN, and partly on a structure that a learned potential relaxed, and DFT didn't."]}, "run_times": {"this_property": ["Our DFT code, r²SCAN single point with density of states (12 atoms, 6×6×6 k-mesh, 12×12×12 k-mesh for the density of states): 13 s on 16 vCPUs (AMD EPYC)."]}}